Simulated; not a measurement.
{"fragment": "SiCl4", "formula": "SiCl4", "covered_by": "Cl*, 8 in the cell, or 6.8 a nm²", "face": "CoSi(100)", "about": "Part of a network of reactions for the thermal atomic layer deposition of CoSi on itself. The slab was cut from the crystal at rev-vdW-DF2's lattice (a = 4.419 Å), and is 7.5 Å thick, with its lowest 50% of atoms held and Co and Si outermost. In rev-vdW-DF2 it had the lowest surface energy, by only 1 to 3%, of 29 endings of 6 low-index faces that aren't polar, each in its smallest cell, at chemical potentials midway between those of the film's equilibria with its two neighbouring solids. In rev-vdW-DF2's tests of this slab with Cl, CO and an adatom, a finer k-mesh than the energies' moved an energy of adsorption by up to 0.008 eV (0.5%), a wider cell (where the site was the same) by 0.005 eV (0.3%), and more held layers by 0.01 eV (0.7%), where the percentages are of those energies' mean size. The clean slab has no moment in rev-vdW-DF2, but r²SCAN+rVV10 has a magnetic state that is 20 meV an atom lower, which isn't used.", "method": "Plane-wave PAW DFT in our DFT code. rev-vdW-DF2 made the structures and vibrations, from starts that learned potentials proposed, and r²SCAN+rVV10, optB88-vdW and RPBE are single points on those structures. optB88-vdW is close kin to rev-vdW-DF2, so their agreement shows little. RPBE has no dispersion, so it binds large fragments too weakly, to the slab and to each other. A star marks what is adsorbed. Energies are electronic, with no zero-point energy unless they say so. PET-MAD ran with D3 dispersion. The slab is Co48Si48, with its lowest 48 atoms held, in a cell of 1.17 nm² by 27.5 Å, with a dipole correction. Its k-mesh is 2×2 shifted for structures and 3×3 for energies, which are extrapolated from a Gaussian smearing of 0.2 eV. Each energy had a search for lower electronic states. rev-vdW-DF2's also tested for a magnet, and the other methods have spin only where it found one. In a bond or a structure the slab's atoms are marked (s) and the layer's (l), and z is from the slab's highest atom under the layer alone. Atoms count as bonded within 1.22 times the sum of their covalent radii plus 0.1 Å, and hollows of different stacking aren't told apart. Wavenumbers are with the slab held still, so by the reduced mass the stretch of a bond to one of its atoms is too low, by up to about half where that atom is much the lighter. The layer is held still too, so the stretch of a heavy atom's bond to one of its light atoms can be several times too low. The layer's copies are spectators, and whatever the equation names is added to them. Every structure has that same count, which stay whole on the slab but are arranged anew, and its energy is taken against the layer alone, as its own search arranged it, which needn't be the lowest way. What is added can squeeze the spectators into the rest of a small cell, which can cost more than on a wide face at this coverage. Only a metal atom that is added, bare or in a complex, may bond to spectators, and not if one of its ligands is their like. Any other bond to one counts as another species, and so as another step. Whether such a layer would form, or last at a process's temperature, isn't tested here.", "the_layer_alone_in_rev-vdW-DF2": {"copies_by_their_bonds": {"Cl to 1 Co and 1 Si": 4, "Cl to 1 Co": 2, "Cl to 1 Si": 2}}, "known_errors": ["Against 9 binding energies of H, O and small molecules on Ru, Rh and Ir, derived from measurements, the mean absolute error was 0.33 eV (29% of the mean size) in rev-vdW-DF2, 0.49 (43%) in r²SCAN+rVV10, 0.33 (29%) in optB88-vdW and 0.29 (25%) in RPBE. In rev-vdW-DF2, all of them were too strong. RPBE's error is mostly that of NH₃ and two alkanes, which it binds too weakly or not at all. In rev-vdW-DF2, 7 differences between them of over 0.2 eV (0.61 on average) were 25% off, and 100% had the right sign. So rev-vdW-DF2 missed our pass mark (0.2 eV and 25%, with differences under 50% off and 85% right in sign). Trends between faces are barely tested. No measured case had a halogen, a precursor or a large ligand, or was on Mo or a compound.", "That check is of clean faces. Among spectators only two values were checked, water's binding among O on Ru and CO's barrier to burning among O on Rh (with 0.44 of a layer, against the measured 0.5), and the mean absolute error was 0.18 eV (20% of the mean size) in rev-vdW-DF2, 0.33 (37%) in r²SCAN+rVV10, 0.18 (21%) in optB88-vdW and 0.27 (30%) in RPBE. These are too few for a pass.", "A lower arrangement may exist. A fragment that is no step's reactant has seldom had such a start.", "Of 161 random states and tops on covered faces, a search twice as long from another seed found one lower by over 0.1 eV for 29 (18%), by 1.12 eV at most, and only a higher one for 25. It found one for 1 of the 2 that had none.", "In 14 random cases with no spin in the narrower cells, VASP's r²SCAN+rVV10 gave the saddles' heights over their two ends within 0.008 eV of this program's on average (1.0% of their mean size), and 0.04 eV at worst."], "search": "The learned potential PET-MAD relaxed 56 starts, and then 32 changes to the lowest. The starts brought the free molecule down onto the layer or into a hole in it, or took its poses from the clean face, so a lower form may lie behind a barrier. Another learned potential relaxed the lowest again. DFT relaxed 5 of the proposed structures.", "reaction": "SiCl4(g) → SiCl4*", "its_energy_eV": {"covered": {"rev-vdW-DF2": -0.36, "r²SCAN+rVV10": -0.4, "optB88-vdW": -0.51, "RPBE": 0.28, "range": "0.79 eV, 204% of their mean size (0.15 eV without RPBE)", "signs": "differ, but only by RPBE's"}, "clean": {"rev-vdW-DF2": -0.63, "r²SCAN+rVV10": -0.74, "optB88-vdW": -0.71, "RPBE": 0.26}}, "rise_from_the_clean_face_eV": {"rev-vdW-DF2": 0.27, "r²SCAN+rVV10": 0.34, "optB88-vdW": 0.2, "RPBE": 0.02, "range": "0.32 eV, 154% of their mean size (0.14 eV without RPBE)", "signs": "too near zero to tell"}, "in_rev-vdW-DF2": {"bonded": "it lies clear of the slab", "bonded_on_the_clean_face": "Cl to 1 Co", "bonds_to_the_slab_Å": "none, and the nearest contact is 4.25 Å", "own_bonds_Å": {"Cl1–Si2": 2.04, "Si2–Cl3": 2.04, "Si2–Cl4": 2.04, "Si2–Cl5": 2.03}, "bader_charge_e": 0.0, "bader_charges_e": {"Cl1": -0.72, "Si2": 2.87, "Cl3": -0.72, "Cl4": -0.71, "Cl5": -0.71}, "work_function_eV": {"the_layer_alone": 6.11, "with_it": 6.03}, "wavenumbers_cm-1": "14 19 22 27 32 47 139 141 206 208 209 397 581 586 594", "to_the_nearest_spectators_Å": ["Cl3–Cl(l) 3.45", "Cl1–Cl(l) 3.56", "Cl3–Cl(l) 3.56"], "structure_Å": "Cl1 0.00 0.00 4.23; Si2 -0.73 1.77 4.91; Cl3 -1.98 2.58 3.52; Cl4 0.81 3.06 5.25; Cl5 -1.76 1.46 6.64; Cl(l) -4.90 2.39 1.69; Cl(l) -0.36 -2.44 1.66; Cl(l) -0.43 5.34 1.91"}, "notes": ["SiCl4* is bound differently on the clean face (Cl to 1 Co), so the two faces' values are of unlike states."], "run_times": ["a search for a fragment's layers with the learned potential PET-MAD (114 atoms): 3,923 s on 16 vCPUs (AMD EPYC).", "anneals by molecular dynamics, and relaxations with a learned potential, and not DFT (104 atoms): 164 s on one shared H100.", "relaxations with a learned potential, and not DFT, 2 runs (104 to 109 atoms): 1 to 2 s each on one shared H100.", "rev-vdW-DF2 relaxation of a slab in our DFT code, 9 runs (104 to 109 atoms): 70 to 565 s each on 16 vCPUs (AMD EPYC, Intel Xeon).", "rev-vdW-DF2 single point on a slab in our DFT code, with a search for lower electronic states, 4 runs (104 to 109 atoms): 26 to 1,158 s each on 16 vCPUs (AMD EPYC, Intel Xeon).", "a search for a fragment's poses with the learned potential PET-MAD (101 atoms): 779 s on 16 vCPUs (AMD EPYC).", "a search for a fragment's poses among spectators with the learned potential PET-MAD (109 atoms): 360 s on 16 vCPUs (AMD EPYC).", "r²SCAN+rVV10 single point on a slab in our DFT code, with a search for lower electronic states, 2 runs (104 to 109 atoms): 163 to 401 s each on 16 vCPUs (AMD EPYC, Intel Xeon).", "optB88-vdW single point on a slab in our DFT code, with a search for lower electronic states, 2 runs (104 to 109 atoms): 53 to 71 s each on 16 vCPUs (AMD EPYC).", "RPBE single point on a slab in our DFT code, with a search for lower electronic states, 2 runs (104 to 109 atoms): 44 to 45 s each on 16 vCPUs (AMD EPYC).", "rev-vdW-DF2 force constants of an adsorbate by finite differences in our DFT code (109 atoms): 509 s on 16 vCPUs (Intel Xeon)."]}